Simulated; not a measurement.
{"formula": "Ga2SiSe", "space_group": "I-42d", "property": "surface energy and band edges", "of": {"face": "(0 0 1)", "terminations": ["2 Ga, with SiSe at 1.43 Å beneath it as cut", "SiSe, with 2 Ga at 1.43 Å beneath it as cut"]}, "method": {"name": "r²SCAN on a slab", "program": "dft"}, "notes": ["The cut breaks 6.2 Ga–Se (2.56 Å) and 6.2 Ga–Si (2.38 Å) bonds per nm², for the two new faces together.", "The slab's two sides differ, so its energy and stress are their means, and any pair of numbers is in the order of the terminations.", "The slab is bare and stoichiometric. A learned potential (PET-OMat) chose its cut.", "The remaining notes are on the crystal's structure and ground state.", "The gap in r²SCAN is typically 20 to 30% too narrow, by our tests."], "caution": "Some of these results are doubtful; see the notes after them.", "values": {"mean_surface_energy_J_per_m2": null, "ionisation_energy_eV": null, "electron_affinity_eV": null}, "structure": {"cell": {"a": 5.679, "c": 11.481}, "sites": [["Ga", "8d", 0.2233, 0.25, 0.125], ["Si", "4a", 0, 0, 0], ["Se", "4b", 0, 0, 0.5]], "relaxed_in": "r²SCAN", "starting_structure": "a calculated one from the Alexandria database", "slab": {"atoms": 64, "thickness_A": 23.0, "surface_cell": {"a": 5.68, "b": 11.36, "gamma": 90.0}}}, "ground_state": {"method": "r²SCAN", "program": "dft", "energy_above_hull_meV_per_atom": 37, "magnetic_order": "none"}, "notes_on_the_results": {"notes": ["As cut, the slab has an electric field inside, from a polar cut or from charge that passes between its sides, and it wasn't relaxed. Another termination of this face needn't have one. Such a field tilts a slab's levels, and makes its energy depend on its thickness. So its figures are unreliable, and none is given as a value."], "on_the_method": {"known_error": "None applies, since it gives no value."}}, "run_times": {"this_property": ["The learned potential PET-OMat, first guess at the structure, which DFT may not use (8 atoms): 8 s on 4 vCPUs (Intel Xeon).", "The learned potential PET-OMat, screening and relaxations of candidate slabs, 3 runs (at most 128 atoms): from 78 s (1 face) to 4.7 min (13 faces) on 16 vCPUs (AMD EPYC), summing to 7.4 min.", "r²SCAN relaxation in a fixed cell (24 atoms, 9 k-points, cell with vacuum, 6 steps): 54 s on 4 vCPUs (Intel Xeon 6975P-C).", "r²SCAN single point, 3 runs: from 8 s (8 atoms, 54 k-points) to 87 s (8 atoms, 1,040 k-points) on 4 vCPUs (AMD EPYC), summing to 2.2 min.", "r²SCAN relaxation in a fixed cell, 5 runs (cell with vacuum): from 16 s (24 atoms, 9 k-points, 6 steps) to 53 s (64 atoms, 6 k-points, 5 steps) on 16 vCPUs (AMD EPYC), summing to 2.8 min.", "r²SCAN single point, 9 runs: from 17 s (40 atoms, 9 k-points, cell with vacuum) to 2.7 min (64 atoms, 50 k-points, cell with vacuum) on 16 vCPUs (AMD EPYC), summing to 7.8 min.", "r²SCAN single point, 8 runs: from 10 s (8 atoms, 60 k-points) to 38 s (24 atoms, 16 k-points, cell with vacuum) on 4 vCPUs (AMD EPYC), summing to 2.8 min.", "r²SCAN single point with band energies, 3 runs (cell with vacuum): from 45 s (32 atoms, 16 k-points, bands at 28 k-points) to 1.8 min (64 atoms, 8 k-points, bands at 18 k-points) on 16 vCPUs (AMD EPYC), summing to 3.3 min.", "r²SCAN single point with band energies (8 atoms, 75 k-points, bands at 1 k-point): 7 s on 4 vCPUs (AMD EPYC).", "HSE06 single point with band energies (8 atoms, 75 k-points, bands at 2 k-points): 19 s on 16 vCPUs (AMD EPYC).", "HSE06 single point, 3 runs (cell with vacuum): from 29 s (24 atoms, 4 k-points) to 93 s (48 atoms, 3 k-points) on 16 vCPUs (AMD EPYC), summing to 2.8 min.", "Together these used 6.9 vCPU-hours.", "These runs were for 5 cuts of its faces together."]}}